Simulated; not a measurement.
{"formula": "GaCr2Se4", "space_group": "Fd-3m", "property": "relaxed structure and formation energy", "method": {"name": "r²SCAN", "program": "dft", "known_error": "On magnetic metals in our tests, it missed measured formation enthalpies by 0.08 eV per atom and volumes by 2% on average. Its competing phases and elements may have used any of our builds. Put on one zero, their energies agreed within 0.13 meV per atom in nine of ten, but about one magnetic run in fifty ended in another state."}, "notes": ["A learned potential took the relaxation's first steps, and DFT finished it. No distortion of lower symmetry was looked for, except any that an order of spins or orbitals brings, so the crystal may be unstable against one.", "The hull is built from a list of measured and predicted phases of these elements, in the same method. Most of those were relaxed by a learned potential and then loosely by DFT, which in a few left the potential's cell as it was.", "In our tests the cohesive energies of 22 transition metals missed by 0.4 eV per atom on average, and a compound carries its elements' errors in proportion.", "The states at the Fermi level are averaged over about 0.1 eV.", "Our list of phases has no other structure of this formula, so none was compared.", "Without a U, r²SCAN can turn an insulating sulfide or selenide with moments into a metal, as r²SCAN did GaV₄S₈ in our tests, though most such metals had no gap in HSE06 either.", "r²SCAN can give a metal moments that are too large, or that the real one lacks, and can choose the wrong order."], "structure": {"origin_choice": 2, "cell": {"a": 10.647}, "sites": [["Ga", "8a", 0.125, 0.125, 0.125], ["Cr", "16d", 0.5, 0.5, 0.5], ["Se", "32e", 0.2591, 0.2591, 0.2591]], "relaxed_in": "r²SCAN", "before_relaxation": {"source": "a calculated one from the Alexandria database", "space_group": "Fd-3m", "origin_choice": 2, "cell": {"a": 10.723}, "sites": [["Ga", "8a", 0.125, 0.125, 0.125], ["Cr", "16d", 0.5, 0.5, 0.5], ["Se", "32e", 0.262, 0.262, 0.262]]}}, "values": {"formation_energy_eV_per_atom": -0.77, "energy_above_hull_meV_per_atom": 26, "cohesive_energy_eV_per_atom": 3.62, "band_gap_eV": 0.0, "states_at_fermi_level_per_eV_per_atom": 0.28, "unenhanced_sommerfeld_coefficient_mJ_per_K2_per_mol_of_atoms": 0.66, "density_g_per_cm3": 5.39, "volume_Å3_per_atom": 21.55, "magnetic_order": "ferromagnetic", "kind_of_order_is_decided_in_this_method": true, "net_moment_μB_per_formula_unit": 6.78, "dimensions_of_bonding": 3, "is_polar": false, "nearest_neighbours_Å": {"Ga–Se": 2.47, "Cr–Se": 2.57}, "neighbours": {"Ga": "4 Se at 2.47 Å [GaSe₄ tetrahedron]", "Cr": "6 Se at 2.57 Å [CrSe₆ octahedron, angles 86 to 94°]", "Se": "1 Ga at 2.47 Å and 3 Cr at 2.57 Å"}, "shortest_distances_of_other_pairs_Å": {"Cr–Cr": 3.76}, "lowest_mixture_of_other_formulas": [{"formula": "Cr3Se4", "space_group": "C2/m", "share_of_atoms": 0.5, "formation_energy_eV_per_atom": -0.826, "structure_is_from": "the Materials Project"}, {"formula": "GaCrSe3", "space_group": "Pnma", "share_of_atoms": 0.357, "formation_energy_eV_per_atom": -0.795, "structure_is_from": "the Materials Project"}, {"formula": "GaSe", "space_group": "P6_3/mmc", "share_of_atoms": 0.143, "formation_energy_eV_per_atom": -0.693, "structure_is_from": "the Materials Project"}], "energy_above_that_mixture_meV_per_atom": 26}, "notes_on_the_results": {"notes": ["Through its 4 Se, Ga shares corners with 12 Cr. Through its 6 Se, Cr shares edges with 6 Cr, and corners with 6 Ga.", "The formation energy is relative to α-Ga, antiferromagnetic bcc Cr and trigonal Se.", "Its electrons could fill whole bands, but these overlap the next by at least 1.54 eV."]}, "run_times": {"relaxation_and_ground_state": ["The learned potential PET-OMat, first guess at the structure, which DFT may not use (14 atoms): 11 s on 4 vCPUs (AMD EPYC).", "r²SCAN single point, 3 runs (14 atoms, spin-polarised): from 12 s (3×3×3 k-mesh) to 15 s (128 k-points, light settings) on 4 vCPUs (AMD EPYC), summing to 41 s.", "r²SCAN single point, 6 runs (spin-polarised): from 11 s (14 atoms, 5×5×5 k-mesh, light settings) to 42 s (28 atoms, 196 k-points) on 16 vCPUs, summing to 2.1 min.", "r²SCAN relaxation, 2 runs (spin-polarised, 5 steps): 11 s (14 atoms, 5×5×5 k-mesh) and 59 s (28 atoms, 64 k-points) on 16 vCPUs.", "r²SCAN single point with band energies (14 atoms, 7×7×7 k-mesh, bands at 47 k-points, spin-polarised): 18 s on 16 vCPUs (AMD EPYC).", "Together these used 61 vCPU-minutes."]}}